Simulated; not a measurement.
{"formula": "PtAuAl4", "space_group": "P4/mmm", "property": "electric field gradients and quadrupole couplings", "method": {"name": "r²SCAN", "program": "dft", "known_error": "These runs use's own PAW data, which differ from the ground state's."}, "notes": ["The gradients are for atoms at rest. Vzz is the tensor's principal value of largest size. A coupling is the size of eQVzz/h, for the isotope's tabulated quadrupole moment Q (Stone, IAEA, INDC(NDS)-0833, 2021).", "Spin–orbit coupling is left out, which can move the gradients at and beside Pt and Au. In our tests it moved some heavy elements' by next to nothing, and Bi's in Bi₂Se₃ by over half."], "caution": "Some of these results are doubtful; see the notes after them.", "structure": {"cell": {"a": 4.2, "c": 6.004}, "sites": [["Pt", "1a", 0, 0, 0], ["Au", "1d", 0.5, 0.5, 0.5], ["Al", "4i", 0, 0.5, 0.2407]], "relaxed_in": "r²SCAN", "starting_structure": "a calculated one from the Alexandria database"}, "values": {"sites": {"Pt": {"Vzz_1e21_V_per_m2": null}, "Au": {"Vzz_1e21_V_per_m2": -4.38, "asymmetry": 0.0, "Vzz_axis": "along c", "isotope": "197Au", "quadrupole_coupling_size_MHz": 57.9, "highest_NQR_line_MHz": 28.9}, "Al": {"Vzz_1e21_V_per_m2": -0.94, "asymmetry": 0.85, "isotope": "27Al", "quadrupole_coupling_size_MHz": 3.35, "highest_NQR_line_MHz": 0.907}}}, "ground_state": {"method": "r²SCAN", "program": "dft", "energy_above_hull_meV_per_atom": 0, "magnetic_order": "none"}, "notes_on_the_results": {"notes": ["In 10²¹ V/m², Vzz comes out as +1.87 (asymmetry 0.00) at Pt. That isn't given as a value, since it changes much with the k-points.", "At Au, a coarser mesh of k-points changes the gradient by 20%.", "By Löwdin's projections in the DFT code, Au's d orbitals hold 9.51 electrons, and dxy + dx²−y² − (dxz + dyz)/2 − dz² is +0.01, with z along the axis of Vzz. These counts move charge from anions to cations, so they compare only between sites with like neighbours, and to about 0.03 electron. A positive imbalance makes Vzz more positive, but uneven p orbitals, which aren't counted, often outweigh it.", "The gradient at Au is less sure than the known error says. Those of linear gold(I) were 11 to 38% too small, and those of square-planar gold(III) up to 1.9 mm/s off, most of all where the measured one is near zero.", "At Al, a coarser mesh of k-points may change the gradient by up to a quarter, or by 0.04 × 10²¹ V/m² where it is small.", "Where the asymmetry is near 1, Vzz's sign and axis say little."]}, "run_times": {"this_property": ["r²SCAN single point with electric field gradients (6 atoms, 3,600 k-points): 18 s on 4 vCPUs (Intel Xeon).", "r²SCAN single point with electric field gradients on a coarser k-mesh as a check (6 atoms, 1,694 k-points): 11 s on 4 vCPUs (Intel Xeon).", "r²SCAN single point (6 atoms, 810 k-points): 5 s on 4 vCPUs (AMD EPYC).", "Together these used 2.3 vCPU-minutes."]}}